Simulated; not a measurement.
{"formula": "YPSe4", "space_group": "P-1", "property": "relaxed structure and formation energy", "method": {"name": "r²SCAN+rVV10", "program": "dft", "known_error": "On layered crystals in our tests, it missed measured formation enthalpies by 0.08 eV per atom and volumes by 1.9% on average. Its competing phases and elements may have used one too. Put on one zero, their energies agreed within 0.13 meV per atom in nine of ten, but about one magnetic run in fifty ended in another state."}, "notes": ["The hull is built from a list of measured and predicted phases of these elements, in the same method. Most of those were relaxed by a learned potential and then loosely by DFT, which in a few left the potential's cell as it was.", "In our tests the cohesive energies of 22 transition metals missed by 0.4 eV per atom on average, and a compound carries its elements' errors in proportion.", "A label such as Se1 counts that element's sites, in the structure's order.", "The formation energy is relative to hcp Y (ferromagnetic in r²SCAN+rVV10, unlike the real metal; the moments lower that metal by about 40 meV per Y atom), black P (measured enthalpies usually start from red P or else from white P, which lies higher) and trigonal Se.", "The gap in r²SCAN+rVV10 is typically 20 to 30% too narrow, by our tests."], "structure": {"cell": {"a": 6.676, "b": 6.862, "c": 7.138, "alpha": 85.67, "beta": 87.79, "gamma": 83.23}, "sites": [["Y", "2i", 0.2076, 0.2061, 0.0648], ["P", "2i", 0.3048, 0.7625, 0.7968], ["Se", "2i", 0.0861, 0.0282, 0.7352], ["Se", "2i", 0.1123, 0.5257, 0.7595], ["Se", "2i", 0.3857, 0.7688, 0.0966], ["Se", "2i", 0.4287, 0.258, 0.386]], "relaxed_in": "r²SCAN+rVV10", "before_relaxation": {"source": "a calculated one from the Open Quantum Materials Database", "space_group": "P-1", "cell": {"a": 6.74, "b": 6.948, "c": 8.006, "alpha": 87.89, "beta": 87.26, "gamma": 82.69}, "sites": [["Y", "2i", 0.2044, 0.2074, 0.0558], ["P", "2i", 0.309, 0.7573, 0.8157], ["Se", "2i", 0.0848, 0.0161, 0.7584], ["Se", "2i", 0.1212, 0.5167, 0.785], ["Se", "2i", 0.3839, 0.7782, 0.0842], ["Se", "2i", 0.4194, 0.2645, 0.3457]]}}, "values": {"formation_energy_eV_per_atom": -0.988, "energy_above_hull_meV_per_atom": 0, "cohesive_energy_eV_per_atom": 4.1, "band_gap_eV": 1.46, "gap_is_direct": false, "least_direct_gap_eV": 1.52, "density_g_per_cm3": 4.47, "volume_Å3_per_atom": 26.97, "magnetic_order": "none", "dimensions_of_bonding": 2, "is_polar": false, "nearest_neighbours_Å": {"P–Se": 2.16, "Y–Se": 2.84}, "neighbours": {"Y": "7 Se at 2.84 to 3.09 Å", "P": "4 Se (1 at 2.16, 1 at 2.22 and 2 at 2.23 Å)", "Se1": "1 P at 2.23 Å and 2 Y at 2.92 and 2.94 Å", "Se2": "1 P at 2.22 Å and 2 Y at 2.96 and 3.00 Å", "Se3": "1 P at 2.23 Å and 2 Y at 2.93 and 3.09 Å", "Se4": "1 P at 2.16 Å and 1 Y at 2.84 Å"}, "lowest_mixture_of_other_formulas": [{"formula": "Y8Se15", "space_group": "Amm2", "share_of_atoms": 0.479, "formation_energy_eV_per_atom": -1.936, "structure_is_by_analogy": true}, {"formula": "P2Se3", "space_group": "P2_1/c", "share_of_atoms": 0.286, "formation_energy_eV_per_atom": -0.069, "structure_is_by_analogy": true}, {"formula": "P2Se7", "space_group": "P-1", "share_of_atoms": 0.234, "formation_energy_eV_per_atom": -0.041, "structure_is_by_analogy": true}], "energy_above_that_mixture_meV_per_atom": -31}, "notes_on_the_results": {"notes": ["DFT reaches this structure both by itself and after a learned potential has taken the relaxation's first steps. No distortion of lower symmetry was looked for, except any that an order of spins or orbitals brings, so the crystal may be unstable against one.", "Through its 7 Se, Y shares edges with 3 Y and 3 P, and a corner with 1 P. Through its 4 Se, P shares edges with 3 Y, and a corner with 1 Y.", "The strongest bonds, judged by their lengths, form layers, and the shortest contact between those is Se–Se at 3.65 Å.", "Another structure of this formula, one built by analogy with a form of LuPS₄, in space group P2_1/c, lies 4 meV per atom below the crystal, which counts as a tie, and has nearly the same volume.", "No moments survive from a start with parallel spins.", "The band gap is indirect, from a point near k = (−0.35, 0.04, 0.14) to a point near k = (0.07, 0.01, 0.3). The least direct gap lies at a point near k = (0.1, 0.01, 0.39). Here k is in the reciprocal axes of the conventional cell."]}, "run_times": {"relaxation_and_ground_state": ["The learned potential PET-MAD, first guess at the structure, which DFT may not use (12 atoms): 12 s on 4 vCPUs (Intel Xeon).", "r²SCAN+rVV10 single point, 2 runs (12 atoms, 36 k-points, spin-polarised): 10 to 11 s each on 16 vCPUs (AMD EPYC).", "r²SCAN+rVV10 relaxation, 4 runs (12 atoms): from 9 s (3×3×3 k-mesh, 5 steps) to 17 s (140 k-points, 2 steps) on 16 vCPUs (AMD EPYC), summing to 54 s.", "r²SCAN+rVV10 single point with band energies, 3 runs (12 atoms, 36 k-points): from 10 s (bands at 45 k-points) to 17 s (bands at 131 k-points) on 16 vCPUs (AMD EPYC), summing to 39 s.", "Together these used 31 vCPU-minutes."]}}